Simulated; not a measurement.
{"formula": "CoS2", "space_group": "Pa-3", "property": "the elastic constants, and the bulk, shear and Young's moduli", "method": {"name": "small strains, starting from the crystal as relaxed in r²SCAN+rVV10", "program": "our DFT code", "run_in": "r²SCAN+rVV10", "as_run": ["Our DFT code strained the relaxed crystal, in r²SCAN+rVV10."], "in_general": "The cell is strained slightly along each independent direction, its atoms are relaxed, and the elastic constants are read from the stresses, in the ground state's own method and magnetic order. The moduli are Hill's means for a dense polycrystal at 0 K. They say how a perfect crystal gives at first, and nothing of when it yields or breaks. Our DFT code, VASP or ABINIT gives the forces and stresses, and our own scripts fit the constants to them. Outside our DFT code they also relax the atoms, and they correct VASP's stress for its cutoff.", "caveats": ["The ground state's runs didn't search the filling of the open d or f shell, so a state of lower energy, perhaps with a gap, may have been missed."]}, "notes": ["Our DFT code strained the relaxed crystal, in r²SCAN+rVV10."], "values": {"bulk_modulus_in_GPa": 123, "shear_modulus_in_GPa": 71, "Young's_modulus_in_GPa": 178}, "structure": {"cell": {"a": 5.504}, "sites": [["Co", "4a", 0, 0, 0], ["S", "8c", 0.3898, 0.3898, 0.3898]], "relaxed_in": "r²SCAN+rVV10", "starting_structure": "a measured one from the Crystallography Open Database"}, "notes_on_the_results": {"notes": ["Elastic constants in GPa (atoms relaxed under strains of about 2%): C₁₁ = 202, C₁₂ = 83.1, C₄₄ = 79.6.", "A polycrystal, by Hill's mean: bulk modulus 123 GPa, shear modulus 70.8 GPa, Young's modulus 178 GPa, Poisson's ratio 0.26."]}, "run_times": {"this_calculation": ["Our DFT code, r²SCAN+rVV10 relaxation in a fixed cell for the elastic constants, 3 runs (12 atoms, 12×12×12 k-mesh, spin-polarised): from 51 s (3 steps) to 15 min (4 steps) on 16 vCPUs, summing to 21 min."]}}